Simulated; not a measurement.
{"formula": "C4H12Cl2CoN20", "space_group": "P4nc", "property": "relaxed structure and formation energy", "method": {"name": "r²SCAN+rVV10", "program": "dft", "known_error": "On molecular and organic crystals with hydrogen in our tests, none with a Hubbard U, it put 14 formation energies 0.1 eV per atom below their measured enthalpies, and made volumes 5% too small, on average. Its competing phases and elements may have used any of our builds. Put on one zero, their energies agreed within 0.13 meV per atom in nine of ten, but about one magnetic run in fifty ended in another state."}, "notes": ["A learned potential took the relaxation's first steps, and DFT finished it. No distortion of lower symmetry was looked for, except any that an order of spins or orbitals brings, so the crystal may be unstable against one.", "The hull is built from a list of measured and predicted phases of these elements, in the same method. Most of those were relaxed by a learned potential and then loosely by DFT, which in a few left the potential's cell as it was.", "In our tests the cohesive energies of 22 transition metals missed by 0.4 eV per atom on average, and a compound carries its elements' errors in proportion.", "The formation energy leaves out zero-point energy, which matters with so much hydrogen, and in our tests those of compounds rich in N–H bonds lay 0.06 to 0.19 eV per atom below their measured enthalpies.", "The cohesive energy is relative to free atoms, and not to free molecules.", "An organic compound can lie far above the hull and still keep, since its bonds change only over high barriers.", "The groups are judged by their atoms' distances, and leave out bonds to metals.", "A label such as N1 counts that element's sites, in the structure's order.", "The formation energy is relative to ferromagnetic fcc Co (lower in r²SCAN+rVV10 than its usual form), graphite, N₂ molecules, H₂ molecules and Cl₂ molecules.", "Our list of phases has no other structure of this formula, so none was compared.", "Its gap is called direct or indirect in the zone of the magnetic cell, which is twice as large as the crystal's primitive cell and folds its bands.", "Without a U, the gap in r²SCAN+rVV10 of a compound with moments on an open d shell can be several times too narrow.", "r²SCAN+rVV10 can choose the wrong magnetic order, or give one to a crystal that really has none."], "caution": "Some of these results are doubtful; see the notes after them.", "values": {"formation_energy_eV_per_atom": -0.092, "energy_above_hull_meV_per_atom": 201, "cohesive_energy_eV_per_atom": 4.26, "band_gap_eV": 2.18, "gap_is_direct": true, "least_direct_gap_eV": 2.18, "density_g_per_cm3": 2.09, "volume_Å3_per_atom": 9.57, "magnetic_order": "antiferromagnetic", "kind_of_order_is_decided_in_this_method": true, "net_moment_μB_per_formula_unit": 0.0, "covalent_groups_of_non_metals_per_formula_unit": {"CH3N5": 4}, "dimensions_of_bonding": 0, "is_polar": true, "nearest_neighbours_Å": {"N–H": 1.01, "N–N": 1.28, "C–N": 1.33, "Co–N": 1.93, "H–Cl": 2.16, "Co–Cl": 2.53}, "neighbours": {"Co": "4 N at 1.93 Å and 2 Cl at 2.53 and 2.62 Å [CoN₄Cl₂ octahedron]", "C": "3 N (1 at 1.33, 1 at 1.34 and 1 at 1.35 Å)", "N1 and N2": "2 N at 1.28 to 1.36 Å (107 to 111° apart)", "N3": "1 C at 1.35 Å, 1 N at 1.36 Å (C–N–N 107°) and 1 Co at 1.93 Å", "N4": "1 H at 1.02 Å, 1 C at 1.34 Å and 1 N at 1.35 Å (C–N–N 110°)", "N5": "2 H at 1.01 and 1.02 Å (117° apart) and 1 C at 1.33 Å", "H1": "1 N at 1.01 Å, facing 1 N at 2.41 Å (N–H···N 133°)", "H2": "1 N at 1.02 Å, facing 1 Cl at 2.16 Å (N–H···Cl 155°)", "H3": "1 N at 1.02 Å, facing 1 N at 2.21 Å (N–H···N 155°)", "Cl1": "1 Co at 2.53 Å", "Cl2": "4 H at 2.16 Å (bonded to other atoms) and 1 Co at 2.62 Å"}, "lowest_mixture_of_other_formulas": [{"formula": "N2", "space_group": "P4_2/mnm", "share_of_atoms": 0.359, "formation_energy_eV_per_atom": -0.047, "structure_is_from": "the Materials Project"}, {"formula": "NH4Cl", "space_group": "P-43m", "share_of_atoms": 0.308, "formation_energy_eV_per_atom": -0.706, "structure_is_from": "the Materials Project"}, {"formula": "C3H6N6", "space_group": "P2_1/c", "share_of_atoms": 0.256, "formation_energy_eV_per_atom": -0.23}, {"formula": "C", "share_of_atoms": 0.051}, {"formula": "Co", "share_of_atoms": 0.026}], "energy_above_that_mixture_meV_per_atom": 201}, "measured": ["Measured at 153 K: a = 9.739 Å and c = 8.414 Å (Inorganic Chemistry, 2012; COD 4328996). The relaxed volume is 6.4% smaller. In the measured cell, the relaxed fractional coordinates put every atom but H within 0.13 Å of its measured place, and every H within 0.32 Å. A measured place of H is often rough, above all where it was found with X-rays, which hardly see H and put it too near the atom that it is bonded to. One Co atom's 4 nearest N in the measured crystal lie at a mean of 2.13 Å, and in the relaxed one the same atoms lie at a mean of 1.93 Å. One Co atom's 2 nearest Cl in the measured crystal lie at a mean of 2.49 Å, and in the relaxed one the same atoms lie at a mean of 2.58 Å. Either the calculation or the measurement may be at fault, since published coordinates are often much less sure than the cell.", "Measured: volume 10.23 Å³/atom (153 K, diffraction)."], "structure": {"cell": {"a": 9.345, "c": 8.552}, "sites": [["Co", "2a", 0, 0, -0.0047], ["C", "8c", 0.2194, 0.2246, 0.0652], ["N", "8c", 0.0638, 0.2857, 0.8885], ["N", "8c", 0.1087, 0.3502, 0.3996], ["N", "8c", 0.1024, 0.179, 0.9884], ["N", "8c", 0.144, 0.253, 0.5094], ["N", "8c", 0.1547, 0.7023, 0.1705], ["H", "8c", 0.0671, 0.7451, 0.2219], ["H", "8c", 0.0779, 0.1702, 0.5398], ["H", "8c", 0.1205, 0.7034, 0.7279], ["Cl", "2a", 0, 0, 0.2906], ["Cl", "2a", 0, 0, 0.6884]], "relaxed_in": "r²SCAN+rVV10", "before_relaxation": {"source": "a measured one from the Crystallography Open Database", "space_group": "P4nc", "cell": {"a": 9.739, "c": 8.414}, "sites": [["Co", "2a", 0, 0, 0], ["C", "8c", 0.2254, 0.2296, 0.0646], ["N", "8c", 0.0722, 0.292, 0.8925], ["N", "8c", 0.1071, 0.3433, 0.401], ["N", "8c", 0.1116, 0.1876, 0.993], ["N", "8c", 0.1439, 0.2469, 0.5094], ["N", "8c", 0.162, 0.6976, 0.1712], ["H", "8c", 0.0788, 0.7212, 0.2015], ["H", "8c", 0.0928, 0.177, 0.539], ["H", "8c", 0.1236, 0.7008, 0.7108], ["Cl", "2a", 0, 0, 0.2892], ["Cl", "2a", 0, 0, 0.698]]}}, "notes_on_the_results": {"notes": ["Its volume ends 6% smaller than in the measured structure from which it began. The calculation leaves out thermal and zero-point expansion.", "An atom of Co has a shortest bond of 1.93 Å, against 2.13 in the starting structure. So it may have ended in a lower spin state than the real crystal's, and then the structure, moments and gap aren't the real one's.", "Through its 4 N and 2 Cl, Co shares corners with 4 C. Through its 3 N, C shares a corner with 1 Co.", "The strongest bonds, judged by their lengths, form separate CoC₄N₂₀H₁₂Cl₂ groups, and the shortest contact between those is H–Cl at 2.16 Å. Between atoms other than H it is N–Cl at 3.12 Å.", "Without a learned potential's first steps, DFT ends in a similar structure, which isn't clearly lower."]}, "run_times": {"relaxation_and_ground_state": ["The learned potential PET-OMat, first guess at the structure, which DFT may not use (78 atoms): 30 s on 4 vCPUs (AMD EPYC).", "r²SCAN+rVV10 single point, 18 runs: from 15 s (78 atoms, 3×3×3 k-mesh, light settings) to 5.7 min (156 atoms, 32 k-points, spin-polarised, light settings) on 16 vCPUs, summing to 26 min.", "r²SCAN+rVV10 relaxation, 13 runs (spin-polarised): from 38 s (78 atoms, 54 k-points, 2 steps) to 10 min (156 atoms, 8 k-points, 17 steps) on 16 vCPUs, summing to 52 min.", "r²SCAN+rVV10 single point, 10 runs (78 atoms, spin-polarised): from 59 s (64 k-points, light settings) to 2.6 min (54 k-points, light settings) on 16 vCPUs, summing to 17 min.", "r²SCAN+rVV10 relaxation, 3 runs (78 atoms, spin-polarised): from 9.2 min (54 k-points, 12 steps) to 17 min (24 k-points, 8 steps) on 16 vCPUs, summing to 36 min.", "r²SCAN+rVV10 single point with band energies, 2 runs (156 atoms, 32 k-points, spin-polarised): 3.6 min (bands at 36 k-points) and 6.9 min (bands at 11 k-points) on 16 vCPUs.", "Together these used 38 vCPU-hours."]}}